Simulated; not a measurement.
{"subject": "Segregation of Ti in place of Ni to the Σ3 (111)[1-10] symmetric tilt boundary of NiSi2 (fluorite)", "series": ["Guests in place of Ni at the Σ3 (111)[1-10] symmetric tilt boundary of NiSi2 (fluorite), in which the guest changes", "Ti in place of Ni at the grain boundaries of NiSi2 (fluorite), in which the boundary changes"], "method": "Plane-wave PAW r²SCAN, at a cutoff of 480 eV, with no spin–orbit coupling, zero-point energy or entropy. The periodic cell has 210 sites and one guest for every 0.88 nm² of the boundary, 10.1 Å from its images. Its size is fixed, and its second boundary, whose atoms are held, is 16.4 Å away. The learned potential PET-MAD proposed forms at the boundary from 14 starts. r²SCAN relaxed 3 of those forms, mostly the likeliest to be lowest. The perfect crystal, in a cell of 96 sites, was searched likewise. Throughout, the perfect crystal included, the guest replaces one Ni atom. It may prefer another sort of site, which isn't compared here. A guest beside a vacancy wasn't tried, and a large one may lie lower there. Relaxations ran to 0.015 eV/Å, looser than the program's default, on 4 k-points with a Gaussian smearing of 0.25 eV. Each energy is a single point on 21 k-points, at a smearing of 0.15 eV, with a search for lower electronic states, extrapolated to no smearing. In those the program solves a few k-points and interpolates to the rest, which isn't its default, and the search's trials take a coarser mesh. The other cells' meshes are about as dense. The other methods are such single points on r²SCAN's lowest structures, scaled to their own volume of NiSi2: PBEsol (360 eV, lengths × 1.0007) and RPBE (360 eV, lengths × 1.0174). Neighbours are an element's atoms up to 1.25 times as far as its nearest. A segregation energy is a form's energy less that of the guest's lowest form in the perfect crystal, so a negative one means that the boundary binds it. Whether the guest would dissolve or precipitate isn't tested.", "known_errors": "In our tests on 6 cases in conducting compounds, twice the area moved the lowest segregation energy by 0.03 eV on average (3% of the mean size, and at most 0.05 eV), and the change in the work of separation by 0.02 eV on average (2% of the mean size, and at most 0.03 eV). Harder searches on other potentials found a form over 0.05 eV lower, in the bulk or at the boundary, in 1 of 20 random cases, and on the faces in 1 of 20. The wider cells were of NiAl, RuAl and TiN, the searches were in those, ZrN and TaN, and neither had a silicide or an antisite. ", "lab_check": "Too few measurements could be compared to pass or fail our segregation energies in conducting compounds. Against the only one, a loosely measured free energy in NiAl, r²SCAN bound the guest too strongly, by 438% of the measured size.", "clean_boundary": {"method": "r²SCAN", "crystal": "fluorite", "sigma": 3, "disorientation_deg": 60.0, "energy_J_m2": 0.639, "excess_volume_A": 0.82, "work_of_separation_J_m2": 1.59, "roomiest_hole_radius_A": 2.51, "roomiest_hole_radius_in_the_bulk_A": 2.33, "repeat_in_coincidence_cells": 1, "found_by": "A search of 7,980 trials on interatomic potentials, ranked by the learned PET-MAD, varied the grains' slide, the boundary's number of atoms and its repeat, at the crystal's composition. r²SCAN relaxed the lowest candidates, and this is the lowest of those that ended soundly, or the simplest that ties with it."}, "doubts": ["Some of these results are doubtful; see the notes after them."], "in_the_perfect_crystal": [{"form": "off its site, with one Ni site left empty 2.6 Å away", "r²SCAN": {"site_without_the_guest": {"neighbours": "8 Si at a mean 2.33 Å", "Voronoi_volume_A3": 11.0}, "guest_off_that_site_A": 2.62, "guest_to_neighbours_A": {"Si": [2.44, 2.44, 2.44, 2.44, 2.49, 2.49, 2.49, 2.49], "Ni": [2.79, 2.79, 2.79, 2.79, 2.8]}, "guest_Voronoi_volume_A3": 11.6, "largest_move_of_the_host_A": 0.15, "guest_Bader_charge_e": 1.1}}], "at_the_boundary": [{"form": "in place of Ni, on the plane", "such_places_per_nm2": 15.92, "note": "The guest has parted from the site that it emptied or the atom that it pushed out, so this is two defects.", "r²SCAN": {"site_without_the_guest": {"neighbours": "7 Si at a mean 2.31 Å", "Voronoi_volume_A3": 12.6}, "guest_off_that_site_A": 3.04, "guest_to_neighbours_A": {"Si": [2.56, 2.56, 2.59, 2.59, 2.6, 2.61, 2.76, 2.83], "Ni": [2.93, 2.93, 2.95, 2.95, 2.99]}, "guest_Voronoi_volume_A3": 15.2, "largest_move_of_the_host_A": 0.19, "guest_Bader_charge_e": 1.34, "segregation_energy_eV": -1.75}}, {"form": "in place of Ni, 0.9 Å from the plane", "such_places_per_nm2": 15.92, "r²SCAN": {"site_without_the_guest": {"neighbours": "7 Si at a mean 2.31 Å", "Voronoi_volume_A3": 12.6}, "guest_off_that_site_A": 1.19, "guest_to_neighbours_A": {"Si": [2.48, 2.48, 2.48, 2.71, 2.72, 2.72, 3.04, 3.05, 3.05, 3.08], "Ni": [2.83]}, "guest_Voronoi_volume_A3": 16.9, "largest_move_of_the_host_A": 0.34, "guest_Bader_charge_e": 1.28, "segregation_energy_eV": -0.9}}], "lowest_form": {"segregation_energy_eV": {"r²SCAN": -0.9, "PBEsol": -0.71, "RPBE": -0.65}, "agreement": "The methods agree on the sign. In r²SCAN, PBEsol and RPBE the boundary binds the guest. They span 0.25 eV, or 28% of the largest."}, "cohesion": {"method": "The cell is parted at the weakest cut that was found for the clean boundary (others may be as weak) by 13 Å of vacuum, with a dipole correction, and relaxed. The change in the work of separation is the guest's energy on the faces less that in its lowest form at the boundary (Rice and Wang's measure), so a positive one strengthens it and a negative one embrittles it. This is ideal brittle parting, with no plasticity, and it matters only as far as the guest gathers there. r²SCAN relaxed 2 of the potential's forms on the faces.", "lab_check": "Too few measurements could be compared to pass or fail our changes to cohesion in conducting compounds. r²SCAN had the right sign for 0 of 2 guests that mechanical tests find to strengthen NiAl's boundaries, or for 2 of 2 with the guest left where the cut finds it. No other compound was checked.", "with_the_guest_in_its_lowest_form_on_or_just_under_either_face": {"form": "in place of Ni, in the outermost plane of a face that ends in Si", "r²SCAN": {"site_without_the_guest": {"neighbours": "7 Si at a mean 2.30 Å"}, "guest_off_that_site_A": 0.64, "guest_to_neighbours_A": {"Si": [2.45, 2.45, 2.45, 2.53, 2.53, 2.54, 2.68]}, "largest_move_of_the_host_A": 0.31, "guest_Bader_charge_e": 1.19, "change_in_work_function_eV": 0.06}, "change_in_work_of_separation_eV_per_guest": {"r²SCAN": 0.9, "PBEsol": 1.04, "RPBE": 0.88}, "at_this_coverage": {"r²SCAN": {"J_m2": 0.16, "percent_of_the_clean_work": 10.3}}}, "with_the_guest_left_where_that_cut_finds_it": "the same form"}, "structure": {"about": "The lowest form at the boundary, relaxed in r²SCAN, in Å, from the guest outwards. The boundary is normal to z.", "cell": [[9.521, -3.298, 0.0], [7.617, 6.597, 0.0], [0.0, 0.0, 32.734]], "atoms": "Ti 0.00 0.00 0.00; Si 0.00 2.46 -0.28; Si 2.13 -1.24 -0.28; Si -2.14 -1.23 -0.28; Si 1.86 1.07 -1.66; Si -1.86 1.07 -1.66; Si -0.01 -2.16 -1.66; Ni 0.00 -0.01 2.83; Si 0.00 2.21 2.09; Si 1.92 -1.11 2.09; Si -1.92 -1.11 2.09; Si 0.00 0.00 -3.08; Ni 3.83 -0.02 -1.21; Ni -1.91 3.32 -1.21; Ni 1.91 3.32 -1.21; Ni -1.93 -3.32 -1.21; Ni -3.83 -0.01 -1.21; Ni 1.92 -3.32 -1.21; Si 1.90 1.09 3.56; Si -1.91 1.10 3.56; Si 0.00 -2.21 3.56; Si 3.81 2.20 -0.33; Si -3.81 2.20 -0.33; Si 0.00 -4.40 -0.33; Ni 1.85 1.07 -4.13; Ni -1.86 1.07 -4.13; Ni 0.00 -2.15 -4.13; Si 0.00 4.42 -1.85; Si 3.83 -2.22 -1.84; Si -3.84 -2.21 -1.84; Ni 1.89 3.28 2.96; Ni -1.90 3.29 2.95; Ni 3.80 -0.01 2.96; Ni -3.79 -0.01 2.96; Ni 1.90 -3.29 2.96; Ni -1.90 -3.29 2.95; Si 3.80 2.19 2.08; Si -3.81 2.19 2.08; Si 0.00 -4.40 2.08; Si 3.80 -0.01 -3.43; Si -1.90 3.30 -3.43; Si 1.89 3.29 -3.44; Si -1.91 -3.30 -3.43; Si 1.91 -3.29 -3.44; Si -3.80 -0.01 -3.44; Si 0.00 0.00 5.13; Si 0.00 2.19 -4.94; Si 1.90 -1.10 -4.93; Si -1.90 -1.10 -4.93; Si 0.00 4.41 3.56; Si 3.82 -2.21 3.56; Si -3.82 -2.22 3.56; Si -5.71 -1.10 -0.31; Si 5.71 1.09 -1.78; Ni -0.01 4.41 -4.24; Ni 3.82 -2.20 -4.24; Ni -3.82 -2.21 -4.24; Si -5.71 -1.10 2.09; Ni 1.89 1.09 5.98; Ni -1.89 1.09 5.98; Ni 0.00 -2.19 5.98; Si -1.90 3.30 5.19; Si 3.81 0.00 5.19; Si -1.91 -3.30 5.19; Si 1.90 3.30 5.20; Si -3.81 -0.01 5.20; Si 1.91 -3.30 5.20; Si 3.78 2.17 -4.91; Si -3.78 2.19 -4.91; Si -0.01 -4.37 -4.91; Si 5.71 1.09 3.53; Si 0.00 -2.17 -6.47; Si 1.88 1.09 -6.47; Si -1.88 1.09 -6.47; Si 0.00 2.20 6.72; Si -1.91 -1.10 6.72; Si 1.91 -1.10 6.72; Ni 5.71 1.10 -4.21; Ni 0.00 4.40 6.00; Ni 3.81 -2.20 6.00; Ni -3.81 -2.20 5.99; Ni 1.90 -1.10 -7.28; Ni -1.90 -1.10 -7.28; Ni 0.00 2.20 -7.29; Si -5.71 -1.10 -4.96; Si 3.81 -2.20 -6.53; Si 0.00 4.40 -6.53; Si -3.81 -2.20 -6.53; Si 3.80 2.19 6.71; Si -3.80 2.20 6.71; Si 0.00 -4.39 6.71; Si 0.00 0.00 -8.06; Ni 5.71 1.10 5.98; Ni 3.78 2.18 -7.25; Ni -0.01 -4.37 -7.25; Ni -3.78 2.19 -7.25; Si 0.00 -2.19 8.29; Si 1.90 1.10 8.29; Si -1.90 1.10 8.29; Si 5.71 1.10 -6.51; Si 3.82 -0.01 -8.04; Si -5.71 -1.10 6.73; Si -1.92 -3.30 -8.04; Si -1.90 3.31 -8.04; Si 1.90 -3.29 -8.05; Si 1.90 3.29 -8.05; Si -3.81 0.00 -8.05; Ni 1.90 -1.10 9.07; Ni -1.91 -1.10 9.07; Ni 0.00 2.20 9.07; Ni -5.72 -1.10 -7.30; Si 3.81 -2.20 8.30; Si 0.00 4.40 8.30; Si -3.81 -2.20 8.30; Si 0.00 0.00 9.84; Si 1.90 -1.09 -9.63; Si -1.91 -1.09 -9.63; Si 0.00 2.20 -9.63; Ni 3.80 2.19 9.06; Ni -0.01 -4.39 9.06; Ni -3.81 2.20 9.06; Si 5.71 1.10 8.29; Ni 0.00 0.00 -10.37; Si 3.81 0.00 9.83; Si -1.91 -3.30 9.83; Si -1.91 3.30 9.83; Si 1.90 -3.30 9.84; Si 1.90 3.30 9.84; Si -3.81 0.00 9.84; Si -0.01 -4.38 -9.62; Si 3.80 2.20 -9.62; Si -3.81 2.20 -9.62; Ni -5.72 -1.10 9.07; Ni 3.81 0.00 -10.34; Ni -1.92 -3.30 -10.34; Ni -1.91 3.31 -10.34; Ni 1.90 -3.29 -10.36; Ni -3.81 0.01 -10.36; Ni 1.90 3.30 -10.36; Si -5.72 -1.09 -9.64; Si -0.01 -2.20 -11.16; Si 1.91 1.10 -11.16; Si -1.91 1.11 -11.16; Si 1.90 -1.10 11.42; Si -1.91 -1.10 11.42; Si -0.01 2.20 11.42; Si 3.80 -2.20 -11.16; Si -3.81 -2.19 -11.16; Si -0.01 4.40 -11.16; Ni -0.01 0.00 12.14; Si -0.01 -4.39 11.42; Si 3.80 2.20 11.42; Si -3.81 2.20 11.42; Si 5.71 1.10 -11.15; Ni 3.80 0.00 12.14; Ni -1.91 -3.30 12.14; Ni 1.90 -3.29 12.14; Ni -1.91 3.31 12.14; Ni 1.90 3.30 12.14; Ni -3.81 0.01 12.14; Si 0.00 0.01 -12.82; Si -5.72 -1.10 11.43; Si 1.90 1.10 12.95; Si -0.01 -2.20 12.95; Si -1.91 1.11 12.95; Si 3.81 0.01 -12.80; Si -1.91 -3.29 -12.81; Si 1.90 -3.29 -12.81; Si -1.91 3.31 -12.80; Si -3.81 0.01 -12.81; Si 1.90 3.31 -12.81; Ni -0.01 -2.19 -13.39; Ni 1.90 1.11 -13.39; Ni -1.91 1.11 -13.39; Si 3.80 -2.20 12.95; Si -3.81 -2.19 12.95; Si -0.01 4.40 12.95; Ni 3.80 -2.19 -13.39; Ni -3.81 -2.19 -13.39; Ni -0.01 4.41 -13.39; Si 5.71 1.10 12.95; Si 1.90 -1.09 -14.27; Si -1.91 -1.09 -14.27; Si 0.00 2.21 -14.27; Ni 5.71 1.11 -13.39; Si -0.01 0.01 14.60; Si 0.00 -4.39 -14.27; Si 3.80 2.21 -14.27; Si -3.81 2.21 -14.27; Si -1.91 -3.29 14.60; Si 3.80 0.01 14.60; Si 1.90 -3.29 14.60; Si -3.81 0.01 14.60; Si -1.91 3.31 14.60; Si 1.90 3.31 14.60; Ni -0.01 -2.19 15.18; Ni 1.90 1.11 15.18; Ni -1.91 1.11 15.18; Si -5.72 -1.09 -14.27; Ni 3.80 -2.19 15.18; Ni -3.81 -2.19 15.18; Ni 0.00 4.41 15.18; Si 1.90 -1.09 16.06; Si -1.91 -1.09 16.06; Si 0.00 2.21 16.06; Ni 5.71 1.11 15.18; Si 0.00 -4.39 16.06; Si 3.80 2.21 16.06; Si -3.81 2.21 16.06; Si -5.72 -1.09 16.06"}, "notes_on_the_results": {"doubts": ["A form at the boundary that relaxed about 0.9 eV lower isn't counted, since in it the guest and another defect lie apart."]}, "run_times": ["relaxations with the learned potential PET-MAD, which propose the guest's sites, 3 runs (96 to 210 atoms): 85 to 175 s each on 16 vCPUs (AMD EPYC).", "r²SCAN relaxation, 3 runs (96 atoms): 52 to 268 s each on 8 vCPUs (AMD EPYC, AMD EPYC 9755, Intel Xeon).", "r²SCAN single point, with a search for lower electronic states, in the DFT code, 2 runs (96 atoms): 416 to 1,245 s each on 8 vCPUs (AMD EPYC, Intel Xeon).", "PBEsol stresses of the perfect crystal, for its lattice, in the DFT code (3 atoms): 6 s on 16 vCPUs (AMD EPYC).", "PBEsol single point, with a search for lower electronic states, in the DFT code, 2 runs (96 atoms): 155 to 172 s each on 8 vCPUs (AMD EPYC).", "RPBE stresses of the perfect crystal, for its lattice, in the DFT code (3 atoms): 6 s on 16 vCPUs (AMD EPYC).", "RPBE single point, with a search for lower electronic states, in the DFT code, 2 runs (96 atoms): 210 to 682 s each on 8 vCPUs (AMD EPYC, Intel Xeon).", "r²SCAN relaxation, 2 runs (210 atoms): 12 to 20 s each on one H200.", "r²SCAN relaxation, 4 runs (210 atoms): 152 to 454 s each on 16 vCPUs (AMD EPYC, Intel Xeon, Intel Xeon 6975P-C).", "r²SCAN single point, with a search for lower electronic states, in the DFT code, in which at least one calculation stopped for want of memory (210 atoms): 977 s on 16 vCPUs (AMD EPYC).", "r²SCAN single point, with a search for lower electronic states, in the DFT code, 2 runs (210 atoms): 56 to 86 s each on one H200.", "r²SCAN single point, with a search for lower electronic states, in the DFT code, 3 runs (210 atoms): 65 to 108 s each on one H100.", "PBEsol single point, with a search for lower electronic states, in the DFT code, 3 runs (210 atoms): 27 to 33 s each on one H100.", "PBEsol single point, with a search for lower electronic states, in the DFT code (210 atoms): 24 s on one H200.", "RPBE single point, with a search for lower electronic states, in the DFT code, 2 runs (210 atoms): 36 to 51 s each on one H100.", "RPBE single point, with a search for lower electronic states, in the DFT code, 2 runs (210 atoms): 28 to 42 s each on one H200.", "r²SCAN relaxation, 3 runs (210 atoms): 14 to 19 s each on one H100."]}